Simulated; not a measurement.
{"formula": "EuCrF5", "space_group": "P2_1/c", "property": "Mössbauer parameters", "of": {"nucleus": "151Eu"}, "method": {"name": "r²SCAN", "program": "dft", "known_error": "In our tests its isomer shifts missed 26 measured ones by 1.3 mm/s on average, of a range of 14."}, "notes": ["The parameters are for atoms at rest. Velocities are for the γ ray of 21.54 keV. They are calculated without the U, on the structure and in the magnetic order that r²SCAN+U gave. The coupling is eQVzz, for the ground level's tabulated quadrupole moment Q of +903 mb (Stone, IAEA, INDC(NDS)-0833, 2021).", "The isomer shift is against EuF₃, from the density at the nucleus by a straight line that is fitted to the measured shifts of 26 sites. It spreads the shifts of Eu(II) about half as widely again as they are measured. For Eu(III) it has held only in oxides and a fluoride. Beside Cl and Br, r²SCAN left that ion partly divalent, and its shift 4 mm/s too low. We haven't compared this nucleus's calculated couplings with measured ones.", "Spin–orbit coupling is left out, which can move the gradients at and beside Eu. In our tests it moved some heavy elements' by next to nothing, and Bi's in Bi₂Se₃ by over half.", "The gradients are those of the magnetic state, whose order, uneven filling of the orbitals or slight distortion can give a site a gradient or an asymmetry that the structure's symmetry forbids.", "In a metal, Eu that is really trivalent or of intermediate valence can come out too nearly divalent, with a shift that is several mm/s too low.", "The remaining notes are on the crystal's structure and ground state.", "r²SCAN can make the volume of a compound of divalent Eu 5% too small.", "r²SCAN+U can choose the wrong magnetic order, or give one to a crystal that really has none."], "caution": "The crystal's structure or ground state is in some doubt; see the notes after the results.", "structure": {"cell": {"a": 5.526, "b": 10.444, "c": 7.906, "beta": 110.37}, "sites": [["Eu", "4e", 0.0342, 0.0215, 0.2577], ["Cr", "4e", 0.3787, 0.2453, 0.596], ["F", "4e", 0.085, 0.1259, 0.5478], ["F", "4e", 0.1407, 0.1111, 0.0053], ["F", "4e", 0.3437, 0.2077, 0.3363], ["F", "4e", 0.3339, 0.6439, 0.3597], ["F", "4e", 0.4064, 0.5999, 0.8181]], "relaxed_in": "r²SCAN+U (U = 1 eV on Cr)", "starting_structure": "a guess, made by putting other elements into another crystal's structure, and relaxing or resizing it with learned potentials"}, "values": {"sites": {"Eu": {"isomer_shift_mm_per_s": -10.3, "quadrupole_coupling_mm_per_s": null}}}, "ground_state": {"method": "r²SCAN+U", "program": "dft", "energy_above_hull_meV_per_atom": 33, "magnetic_order": "ferromagnetic", "kind_of_order_is_decided_in_this_method": false}, "notes_on_the_results": {"notes": ["At Eu the calculation gives a quadrupole coupling eQVzz of +10.20 mm/s, from Vzz = +8.12 towards a neighbouring F and η = 0.70, with Vzz in 10²¹ V/m².", "No quadrupole coupling is given as a value, since the f shell isn't half full, and this calculation can't be relied on for which of its orbitals are filled.", "No hyperfine field is given, since in our tests at Eu and Gd its contact part was 3 to 8 times the whole measured field.", "The remaining notes are on the crystal's structure and ground state.", "The lowest calculated mixture of competing phases rests on the fitted energy of Cr, with which that metal's compounds are usually off by 0.1 eV for each of its atoms, and seldom by over 0.3. Alloys and other metal-rich compounds of Cr are left out in r²SCAN+U, and one of them might lower the mixture.", "The magnetic order is undecided, since the lowest states are too close to rank with confidence.", "The electrons with a U may settle in several states, and this is the lowest that a search found in this cell.", "r²SCAN puts europium's filled 4f states too high, which often closes a gap, and then makes its magnetic order unreliable. In that functional the crystal's electrons nearly fill whole bands, so the real one may well be a semiconductor."]}, "run_times": {"this_property": ["r²SCAN single point, 2 runs (28 atoms, spin-polarised): 87 s (24 k-points) and 7.1 min (210 k-points) on 16 vCPUs (Intel Xeon).", "r²SCAN single point with electric field gradients, 2 runs (28 atoms, spin-polarised): 4.9 min (144 k-points) and 7.0 min (240 k-points) on 16 vCPUs (Intel Xeon).", "Together these used 5.4 vCPU-hours."]}}